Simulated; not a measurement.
{"material": "amorphous Si₆₅Ge₁₅B₁₁La₉ oxide", "family": "silicate glasses and oxynitrides", "design": {"base": "Si", "second": "La", "second_percent": 9, "third": "B", "third_percent": 11, "fourth": "Ge", "fourth_percent": 15, "nitrogen": 0}, "nominal_atomic_percent": {"B": 3.79, "Ge": 5.17, "La": 3.1, "O": 65.52, "Si": 22.41}, "method": "One cell of this glass, which learned potentials quenched from the melt and DFT then relaxed. One cell's values scatter about the glass's. Springs kept the hot anions from pairing. So fast a quench leaves more disorder than a real glass has, and the composition may really crystallise or unmix. VASP then calculated the cells in r²SCAN+rVV10 at one k-point, without spin. A learned potential proposes how the ions follow a strain or a field, and directions in which it slides are pinned. That can leave one cell's modulus a fifth too high. The moduli are Voigt's averages, an upper bound. Neighbours are counted within 1.32 times the cation's usual distance to its three nearest anions, and their means are over the cations. The mean bond length averages each kind of bond's median. The formation energy is from the elements' crystals and molecules, with no correction. The electrons' responses are plain r²SCAN's. The spectrum is of independent electrons on a finer mesh, with the empty bands raised by HSE06's shift. Tauc's line is fitted where α is 30,000 to 200,000 per cm, and no gap is given where it ends well below the cells' lowest transitions. The index is at 633 nm, from ε∞ in a finite field, with that spectrum's dispersion.", "check_against_measurements": {"summary": "Against measurements on dense films and bulk glasses of oxides and oxynitrides, this method's mean error, and its root-mean-square error in a change, were: density 1% low and 5% (45 cases); Young's modulus 18% low and 21% (29 cases); index 1% high and 3% (34 cases); dielectric constant κ 3% low and 37% (76 cases); Tauc gap 13% low and 23% (31 cases, and 1 with no value). Over amorphous materials of all sorts, they were 1% high and 2% for 50 bond lengths, and 1% high and 13% for 53 coordination numbers. No formation energy or thermal conductivity was compared.", "properties": {"density": {"bar": "met", "least_change_taken_as_resolved": "12%"}, "Young's modulus": {"bar": "missed, with an error in a change of 21% (23% among films), against a bar of 11% and 64% for predicting no change", "least_change_taken_as_resolved": "26%"}, "refractive index": {"bar": "missed, with an error in a change of 4.1% among films, against a bar of 3.5% and 19% for predicting no change", "least_change_taken_as_resolved": "7%"}, "dielectric constant κ": {"bar": "missed, with an error in a change of 37% (45% among films), against a bar of 15% and 90% for predicting no change", "least_change_taken_as_resolved": "57%"}, "Tauc gap": {"bar": "missed, with an error in a change of 23%, against a bar of 9% and 39% for predicting no change", "least_change_taken_as_resolved": "26%"}, "mean bond length": {"bar": "missed, with an error in a change of 2.7% among films, against a bar of 2% and 22% for predicting no change", "least_change_taken_as_resolved": "4%"}, "mean coordination number": {"bar": "missed, with an error in a change of 13% (15% among films), against a bar of 10% and 69% for predicting no change", "least_change_taken_as_resolved": "17%"}}}, "atoms_in_the_cell": {"B": 4, "Ge": 5, "La": 4, "O": 68, "Si": 23}, "density_g_per_cm3": 2.88, "youngs_modulus_gpa": 58.197, "mean_coordination": 4.194, "mean_bond_length_angstrom": 1.789, "formation_energy_ev_per_atom": -2.841, "bulk_modulus_gpa": 37.624, "shear_modulus_gpa": 23.425, "failures": [], "structure_from_the_learned_potential": {"cubic_cell_side_angstrom": 11.653, "positions_angstrom": {"B": [[7.495, 4.53, 0.79], [6.295, 10.448, 10.122], [0.659, 2.604, 6.28], [9.095, 10.937, 7.931]], "Ge": [[3.2, 3.331, 7.225], [6.166, 2.75, 2.341], [7.189, 0.576, 4.231], [6.9, 7.192, 1.879], [9.5, 7.01, 8.954]], "La": [[0.858, 0.054, 8.329], [4.755, 11.328, 7.104], [3.428, 9.816, 10.641], [10.807, 11.474, 4.358]], "O": [[0.508, 9.195, 2.157], [6.352, 1.062, 2.749], [7.388, 3.613, 6.2], [11.459, 4.833, 0.411], [6.144, 1.94, 7.934], [8.856, 0.939, 4.247], [0.275, 2.051, 7.411], [0.697, 7.323, 0.206], [5.367, 11.171, 9.52], [2.242, 2.874, 10.204], [2.898, 10.182, 8.02], [4.558, 3.008, 1.69], [10.053, 7.051, 4.428], [10.143, 7.619, 7.471], [11.488, 11.566, 1.458], [11.594, 4.979, 4.645], [5.965, 9.087, 10.328], [11.599, 2.219, 0.273], [2.38, 10.552, 0.851], [7.051, 5.457, 1.701], [3.555, 0.135, 5.208], [2.496, 9.42, 4.769], [7.746, 5.819, 4.841], [9.462, 0.716, 11.504], [2.675, 7.731, 1.827], [7.917, 7.798, 3.121], [1.524, 11.33, 3.325], [10.292, 10.265, 7.982], [0.993, 11.434, 5.802], [2.925, 7.76, 6.78], [2.442, 8.136, 9.457], [5.233, 7.569, 2.211], [8.945, 0.298, 8.831], [10.712, 6.491, 10.059], [7.416, 1.806, 10.277], [6.609, 3.639, 3.788], [10.604, 9.526, 5.513], [11.513, 2.45, 5.094], [3.227, 1.743, 8.057], [1.955, 3.606, 1.417], [0.982, 7.307, 5.138], [5.901, 9.454, 6.707], [7.513, 7.995, 0.48], [8.048, 8.292, 5.672], [9.285, 3.771, 4.289], [8.462, 8.242, 9.673], [6.46, 6.557, 10.138], [7.486, 10.839, 10.67], [8.481, 5.6, 8.727], [8.175, 10.673, 6.964], [8.088, 4.865, 11.258], [6.408, 4.048, 9.365], [3.745, 5.372, 2.272], [1.848, 3.352, 6.13], [4.776, 2.17, 10.195], [3.657, 4.692, 11.354], [4.691, 3.413, 6.305], [0.37, 6.643, 2.692], [0.714, 8.995, 7.553], [6.211, 1.302, 5.542], [1.43, 5.418, 10.113], [7.293, 3.213, 1.077], [3.331, 4.52, 8.534], [0.052, 11.629, 10.42], [3.511, 7.07, 4.249], [2.741, 0.295, 10.083], [7.055, 10.513, 4.569], [11.246, 3.31, 2.599]], "Si": [[1.049, 7.736, 1.719], [10.894, 3.626, 4.14], [0.341, 3.491, 1.165], [7.127, 7.972, 10.569], [2.499, 7.886, 5.226], [2.273, 8.666, 7.969], [11.558, 6.531, 4.238], [2.228, 11.031, 4.824], [0.237, 6.009, 11.026], [3.285, 1.72, 9.74], [7.279, 9.679, 5.971], [7.801, 4.216, 4.736], [6.123, 2.649, 6.454], [8.374, 0.508, 10.343], [7.363, 5.234, 9.848], [11.095, 0.689, 0.037], [3.478, 4.151, 1.251], [10.843, 9.024, 6.998], [6.195, 2.453, 9.486], [8.462, 7.236, 4.536], [2.688, 4.435, 10.047], [3.81, 6.929, 2.662], [1.177, 10.675, 1.847]]}}, "structure_relaxed_by_dft": {"cubic_cell_side_angstrom": 11.583, "positions_angstrom": {"B": [[7.488, 4.489, 0.769], [6.254, 10.417, 10.101], [0.629, 2.558, 6.244], [9.007, 10.861, 7.881]], "Ge": [[3.169, 3.309, 7.15], [6.115, 2.701, 2.287], [7.099, 0.525, 4.172], [6.923, 7.157, 1.86], [9.428, 6.988, 8.857]], "La": [[0.836, 0.053, 8.31], [4.759, 11.263, 7.092], [3.411, 9.778, 10.613], [10.725, 11.425, 4.305]], "O": [[0.523, 9.15, 2.193], [6.262, 0.999, 2.683], [7.364, 3.576, 6.148], [11.364, 4.805, 0.395], [6.106, 1.911, 7.881], [8.761, 0.925, 4.181], [0.251, 2.055, 7.403], [0.676, 7.3, 0.228], [5.337, 11.164, 9.509], [2.207, 2.911, 10.13], [2.892, 10.132, 8.013], [4.534, 2.984, 1.59], [10.014, 6.933, 4.463], [10.111, 7.557, 7.377], [11.417, 11.512, 1.504], [11.57, 4.888, 4.621], [5.906, 9.054, 10.276], [11.583, 2.184, 0.223], [2.397, 10.514, 0.902], [7.064, 5.421, 1.69], [3.544, 0.158, 5.221], [2.474, 9.37, 4.772], [7.645, 5.783, 4.755], [9.4, 0.749, 11.484], [2.69, 7.693, 1.82], [7.973, 7.772, 3.077], [1.533, 11.301, 3.346], [10.218, 10.208, 7.871], [0.966, 11.384, 5.803], [2.953, 7.706, 6.782], [2.439, 8.08, 9.448], [5.26, 7.545, 2.22], [8.89, 0.281, 8.803], [10.581, 6.515, 10.04], [7.37, 1.814, 10.224], [6.539, 3.575, 3.75], [10.561, 9.445, 5.415], [11.391, 2.38, 5.068], [3.206, 1.734, 8.015], [1.948, 3.625, 1.388], [1.008, 7.225, 5.163], [5.803, 9.332, 6.681], [7.509, 7.967, 0.449], [7.999, 8.215, 5.658], [9.22, 3.763, 4.206], [8.372, 8.235, 9.533], [6.415, 6.523, 10.075], [7.446, 10.782, 10.661], [8.421, 5.573, 8.62], [8.042, 10.597, 6.958], [8.06, 4.823, 11.154], [6.347, 4.037, 9.275], [3.783, 5.344, 2.252], [1.825, 3.282, 6.042], [4.73, 2.19, 10.153], [3.628, 4.741, 11.25], [4.666, 3.392, 6.246], [0.402, 6.591, 2.707], [0.727, 8.946, 7.512], [6.166, 1.27, 5.499], [1.378, 5.434, 10.012], [7.282, 3.171, 1.062], [3.282, 4.532, 8.43], [0.002, 11.442, 10.401], [3.53, 7.033, 4.243], [2.684, 0.326, 10.069], [6.968, 10.398, 4.541], [11.182, 3.242, 2.558]], "Si": [[1.062, 7.695, 1.735], [10.821, 3.57, 4.094], [0.346, 3.465, 1.128], [7.079, 7.944, 10.48], [2.518, 7.835, 5.23], [2.279, 8.61, 7.958], [11.525, 6.45, 4.251], [2.215, 10.984, 4.842], [0.203, 6.004, 10.958], [3.242, 1.74, 9.7], [7.186, 9.573, 5.951], [7.736, 4.18, 4.674], [6.092, 2.623, 6.398], [8.329, 0.522, 10.312], [7.319, 5.205, 9.756], [11.031, 0.662, 0.058], [3.471, 4.157, 1.205], [10.803, 8.968, 6.909], [6.146, 2.444, 9.427], [8.431, 7.177, 4.514], [2.653, 4.472, 9.948], [3.834, 6.897, 2.657], [1.187, 10.629, 1.885]]}}, "run_times": ["melt and quench on the learned potential PET-MAD-S 1.6 (with VASP's single points, to correct its pressure), 6 runs (96 to 104 atoms): 3,421 to 6,273 s each on 4 vCPUs (AMD EPYC, Intel Xeon).", "r²SCAN+rVV10 relaxation in VASP, 6 runs (96 to 104 atoms): 729 to 1,890 s each on 16 vCPUs (AMD EPYC, Intel Xeon).", "r²SCAN response to a field in VASP, 4 runs (96 to 101 atoms): 1,217 to 2,796 s each on 16 vCPUs (AMD EPYC, Intel Xeon).", "r²SCAN response to a field in VASP (again, by damped steps, as the Born charges had missed their sum rule) (96 atoms): 3,151 s on 16 vCPUs (AMD EPYC).", "r²SCAN+rVV10 force constants in VASP, 4 runs (96 to 101 atoms): 1,310 to 1,556 s each on 16 vCPUs (AMD EPYC).", "r²SCAN+rVV10 elastic constants in VASP, 6 runs (96 to 104 atoms): 1,531 to 3,112 s each on 16 vCPUs (AMD EPYC, Intel Xeon).", "HSE06 levels in VASP, 4 runs (96 to 101 atoms): 163 to 299 s each on 16 vCPUs (AMD EPYC, Intel Xeon).", "r²SCAN optical spectrum in VASP, 4 runs (96 to 101 atoms): 530 to 879 s each on 16 vCPUs (AMD EPYC, Intel Xeon)."]}